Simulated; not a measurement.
{"formula": "PbMoO4", "space_group": "I4_1/a", "property": "Seebeck coefficient against doping and temperature", "of": {"carriers": "electrons"}, "method": {"name": "Boltzmann equation at a constant relaxation time, on HSE06's bands with spin–orbit coupling, as our own script fitted them to its levels and r²SCAN's", "program": "The DFT code and BoltzTraP2 26.3.1", "known_error": "In our only tests with gaps over 1 eV in r²SCAN, on three oxides and TiCoSb, whose gaps reach 2.2 eV, it fell short of all 14 measured coefficients, typically by a third."}, "notes": ["BoltzTraP2 interpolated the bands from 420 k-points that symmetry leaves distinct, and misses further points near the edges by about 1 meV.", "Each mass is that of one parabolic band with as many electrons and the same conductivity or Seebeck coefficient.", "The values without an axis are for grains of all orientations side by side.", "While one sign of carrier conducts, the coefficient depends on how the relaxation time changes with energy, and not on its length. The second set of values has scattering in proportion to the density of states, which in doped crystals missed measurements by more, nearly always falling short, and sometimes had the wrong sign.", "The highest power factor is sought among the dopings of 10¹⁷ to 10²¹ per cm³ that give the coefficient the carriers' own sign, and leave the Fermi level within 0.5 eV of the gap.", "Doping only moves the Fermi level in the static crystal's bands, which is crude at 10²¹ per cm³. Phonon drag and polarons are left out, and whether the crystal can be so doped or so heated isn't calculated.", "The remaining notes are on the crystal's structure and ground state.", "The gap in r²SCAN is typically 20 to 30% too narrow, by our tests.", "With spin–orbit coupling a gap in r²SCAN is usually too narrow, so it needn't be nearer the real one than the gap without."], "caution": "The crystal's structure or ground state is in some doubt; see the notes after the results.", "structure": {"origin_choice": 2, "cell": {"a": 5.455, "c": 12.065}, "sites": [["Pb", "4a", 0, 0.25, 0.125], ["Mo", "4b", 0, 0.25, 0.625], ["O", "16f", 0.1385, 0.0166, 0.7063]], "relaxed_in": "r²SCAN", "starting_structure": "a measured one from the Crystallography Open Database"}, "values": {"net_doping_per_cm3": [1e+18, 1e+19, 1e+20, 1e+21], "seebeck_coefficient_microvolt_per_K": {"300 K": [-656, -457, -260, -76], "600 K": [-716, -518, -319, -124], "900 K": [-747, -549, -350, -152]}, "seebeck_coefficient_with_scattering_by_density_of_states_microvolt_per_K": {"300 K": [-634, -437, -243, -66], "600 K": [-699, -500, -302, -106], "900 K": [-728, -530, -331, -131]}, "seebeck_coefficient_by_axis_microvolt_per_K": {"a": {"300 K": [-656, -458, -260, -76], "600 K": [-716, -517, -319, -123], "900 K": [-746, -547, -349, -150]}, "c": {"300 K": [-643, -445, -250, -84], "600 K": [-734, -536, -340, -164], "900 K": [-801, -602, -406, -222]}}, "conductivity_over_relaxation_time_1e18_per_ohm_m_s": {"300 K": [0.026, 0.26, 2.5, 23], "600 K": [0.023, 0.23, 2.3, 21], "900 K": [0.021, 0.21, 2.0, 19]}, "conductivity_over_relaxation_time_by_axis_1e18_per_ohm_m_s": {"a": {"300 K": [0.037, 0.37, 3.7, 34], "600 K": [0.034, 0.34, 3.4, 31], "900 K": [0.03, 0.3, 3.0, 27]}, "c": {"300 K": [0.0021, 0.021, 0.2, 1.7], "600 K": [0.0019, 0.019, 0.19, 1.8], "900 K": [0.002, 0.02, 0.2, 2.0]}}, "fermi_level_above_the_conduction_band_bottom_eV": {"300 K": [-0.14, -0.08, -0.02, 0.09], "600 K": [-0.32, -0.2, -0.08, 0.08], "900 K": [-0.52, -0.35, -0.16, 0.05]}, "conductivity_mass_in_electron_masses": {"300 K": [1.1, 1.1, 1.1, 1.2], "600 K": [1.2, 1.2, 1.2, 1.3], "900 K": [1.4, 1.4, 1.4, 1.5]}, "seebeck_mass_in_electron_masses": {"300 K": [3.5, 3.5, 3.4, 2.6], "600 K": [2.8, 2.8, 2.8, 2.4], "900 K": [2.4, 2.4, 2.4, 2.1]}, "highest_power_factor_over_relaxation_time_1e10_W_per_m_K2_s": {"300 K": 21, "600 K": 37, "900 K": 45}, "doping_at_that_power_factor_per_cm3": {"300 K": 3e+20, "600 K": 5e+20, "900 K": 7e+20}, "seebeck_coefficient_at_that_power_factor_microvolt_per_K": {"300 K": -170, "600 K": -178, "900 K": -185}, "gap_of_these_bands_eV": 3.59}, "ground_state": {"method": "r²SCAN", "program": "dft", "energy_above_hull_meV_per_atom": 0, "magnetic_order": "none"}, "notes_on_the_results": {"notes": ["The bands are r²SCAN's, corrected by a fit to HSE06's own levels at 36 k-points. Near the edges the fit misses a point that is left out of it by about 1 meV, on average.", "The bands have a gap of 3.59 eV, against a gap of 2.87 eV in r²SCAN with spin–orbit coupling.", "Within 0.3 eV of their bottom, the conduction bands have minima at a point near k = (0.47, 0.03, 0) (4 valleys). Here k is in the reciprocal axes of the conventional cell. Valleys with a barrier of under 15 meV between them count as one.", "The remaining notes are on the crystal's structure and ground state.", "Learned potentials relaxed some other structures of this formula and put them higher, and DFT didn't calculate them, so one may still be lower."]}, "run_times": {"this_property": ["r²SCAN+SOC single point with band energies, 8 runs (12 atoms, 75 k-points): from 7 s (bands at 6 k-points) to 32 s (bands at 125 k-points) on 16 vCPUs (Intel Xeon), summing to 2.3 min.", "Gaussian-process model of a hybrid's correction to the bands, 3 runs: 1 to 2 s each on 4 vCPUs (Intel Xeon), summing to 4 s.", "HSE06+SOC single point with band energies, 2 runs (12 atoms, 3×3×3 k-mesh, light settings): 66 s (bands at 12 k-points) and 76 s (bands at 18 k-points) on 16 vCPUs (Intel Xeon).", "BoltzTraP2, band interpolation and Boltzmann transport (12 atoms, 8 bands, 420 irreducible k-points): 5 s on 4 vCPUs (Intel Xeon).", "BoltzTraP2, band interpolation and search for valleys (12 atoms, 8 bands, 420 irreducible k-points): 2 s on 4 vCPUs (Intel Xeon).", "Together these used 76 vCPU-minutes."]}}